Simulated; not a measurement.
{"film": "amorphous MgAl₂O₄", "guest": "Rb", "method": "Plane-wave PAW DFT in our DFT code, at Γ, in fixed periodic cells with one added atom of the guest. Many starts were proposed by a learned potential, and r²SCAN found every structure here, with a cutoff of 330 eV, coarse grids and a held total spin. Energies are single points at those structures, with a free spin and the program's search for lower electronic states, in r²SCAN, r²SCAN+rVV10 and PBEsol at 570 eV, and in HSE06 and DD-PBE0 at 510 eV. (The cutoffs are smooth, and the program's warnings quote their upper ends, 10% higher.) Another method may prefer another site, spin or path than r²SCAN's. DD-PBE0 is PBE0 with 1/ε∞ of exact exchange, here 0.36. A full shell with a wide gap was tested for a magnetic state only in r²SCAN. There is no spin–orbit coupling, and no thermal or zero-point term. A cell's highest filled and lowest empty Kohn–Sham levels are given where they lie at the guest, shifted for its images, which can put them outside the gap.", "cells": "The film is modelled by 6 periodic cells, with no surface, which were chosen from 8 for a low energy and a wide gap. First the learned potential PET-MAD-S 1.6 quenched them from the melt at a median rate of about 60 K/ps, with springs to keep hot anions from pairing. r²SCAN, in an earlier build of our DFT code, then aged each by keeping whichever of over 100 local disturbances lowered it, and r²SCAN+rVV10 relaxed it to zero stress. This record uses 2 of them.", "check_against_measurements": "We found no measured energy of solution or charge level to check these against. Ten ions' bonds in silica, two silicate glasses and As₂Se₃ were a mean of 3.7% from those in X-ray absorption, and mostly too long, which missed our mark of 3%. The measured ions have compensating charges nearby, which these lack, and six are in a glass of another composition.", "known_errors": "Cells scatter by a median 0.14 eV, and in 10 trials another seed's first search moved the stablest energy by a mean of 0.15 eV (each about 6% of a typical one), and at worst by 0.65 eV. In cells four times as large, 9 energies at charge +1 moved by a mean of 0.02 eV (about 1%), 16 at +2 by 0.10 eV (2%), and 10 at higher charges by 0.25 eV (5%), and at worst by 0.53 eV. About a tenth of charged sites have a potential that is centred away from the guest, and can be further off. VASP's r²SCAN, at the same structures, differed from 21 energies of solution by a mean of 0.04 eV (1.5%). A search twice as hard found a site over 0.1 eV lower for 16 of 81 charges, and ended that much higher for 3. Real films have rarer and deeper sites, and other defects, than a few small cells do, and their density may differ.", "film_alone": {"atoms_in_a_cell": {"Al": 30, "Mg": 15, "O": 60}, "density_g_per_cm3": 3.11, "r²SCAN_permittivity_at_Γ_as_a_median_of_three_cells": {"static": 8.49, "optical": 2.79}, "gap_at_Γ_eV": {"r²SCAN": 4.29, "r²SCAN+rVV10": 4.22, "PBEsol": 3.54, "HSE06": 5.33, "DD-PBE0": 7.17}}, "definitions": "An energy of solution is that of moving one atom from its own crystal (bcc Rb, relaxed in each semilocal method on a dense mesh), or from the vacuum, to the lowest site found in a cell. Any electrons go to or from the middle of that method's gap. A real contact sets another Fermi level, and each eV higher adds the charge × 1 eV, so a negative energy needn't mean that the metal dissolves. A charge is the whole cell's, and needn't be the guest's oxidation state. Its images are corrected by Kumagai and Oba's scheme. Charges from 0 to +1 were tried. A learned potential relaxed over 100 starts in a cell, in its voids and its bonds, and at each charge r²SCAN relaxed the lowest few and some others. The guest replaces no atom, so a slow reaction with the film could end lower. A charge has values only if r²SCAN leaves no loose electron, hole or spin in the film in at least half of the cells, though the film's own bonds may take up or give a pair of electrons. A level under 0 or over the gap lies in a band. Two of the film's atoms count as bonded up to 0.33 Å over their covalent radii's sum, unless both are Si, Ge, B or P and they share two or more N, O or C neighbours. A bond is listed as broken or made only if their distance also changes by over 0.5 Å, and a metal's contacts with metals, Si or Ge aren't listed.", "stablest_charge_at_mid-gap": {"r²SCAN": "+1", "r²SCAN+rVV10": "+1", "PBEsol": "+1", "HSE06": "+1", "DD-PBE0": "+1"}, "its_mean_energy_of_solution_eV": {"from_its_crystal": {"r²SCAN": -0.69, "r²SCAN+rVV10": -1.02, "PBEsol": -0.84}, "from_the_free_atom": {"r²SCAN": -1.44, "r²SCAN+rVV10": -1.84, "PBEsol": -1.67, "HSE06": -1.46, "DD-PBE0": -1.8}}, "references'_moments_μB": {"the_free_atom": 1.0}, "methods_agree_on": {"the_sign_from_its_crystal": true, "the_sign_from_the_free_atom": true}, "by_charge": {"+1": {"mean_from_its_crystal_eV": {"r²SCAN": -0.69, "r²SCAN+rVV10": -1.02, "PBEsol": -0.84}, "mean_from_the_free_atom_eV": {"r²SCAN": -1.44, "r²SCAN+rVV10": -1.84, "PBEsol": -1.67, "HSE06": -1.46, "DD-PBE0": -1.8}, "r²SCAN_lowest_sites": {"cell 1": {"from_its_crystal_eV": 0.25, "charge_correction_in_that_eV": 0.17, "film's_bonds_changed": {"broken": {"Al–O": 2, "Mg–O": 8}, "made": {"Al–O": 3, "Mg–O": 8}}, "neighbours_Å": "O 2.57, O 2.66, O 2.66, O 2.71, O 2.81, O 2.83, O 3.01, O 3.02, O 3.35", "guest's_Bader_charge_e": 0.82, "cell's_moment_μB": 0, "atoms_within_3.6_Å_of_the_guest_xyz": "O 2.17 1.35 -0.26; O -2.64 0.22 0.26; O -1.23 -2.01 1.24; O 0.83 -0.46 2.54; O -0.84 -1.98 -1.80; O -0.37 2.57 -1.12; O 0.92 -0.08 -2.86; O 0.67 2.51 1.53; Al 1.15 2.78 -0.23; Al 0.23 -2.20 2.25; Al 0.72 -1.83 -2.55; Al -2.79 -1.38 0.87; O 3.01 -1.26 0.77; Mg -0.95 -3.22 -0.28; Mg -1.98 1.92 -1.96; Mg 2.34 1.21 -2.23; O 0.80 -3.28 0.87; Al 3.54 0.43 0.30"}, "cell 2": {"from_its_crystal_eV": -1.63, "charge_correction_in_that_eV": 0.28, "film's_bonds_changed": "none", "neighbours_Å": "O 2.70, O 2.72, O 2.75, O 2.82, O 2.91, O 2.92, O 2.98, O 3.06, O 3.09, Mg 3.17, O 3.28", "guest's_Bader_charge_e": 0.82, "cell's_moment_μB": 0, "atoms_within_3.6_Å_of_the_guest_xyz": "O 0.07 1.12 2.45; O 1.67 2.15 0.05; O -1.11 0.51 -2.46; O 0.15 -2.13 -1.83; O 0.89 -2.57 1.04; O -2.61 1.31 -0.08; O 1.56 0.66 -2.45; O 2.71 -1.29 -0.59; O -2.21 -1.00 1.91; Al -1.16 -1.25 -2.66; Mg -3.10 -0.60 0.18; Mg 2.00 1.62 1.96; Al -1.21 0.04 3.03; O -2.50 -1.58 -1.43; Al 2.47 -1.85 1.16; Al 0.55 -3.25 -0.55; Al -2.43 1.46 -1.82; Mg 1.89 -1.36 -2.45; Al 2.45 1.81 -1.54; O 3.19 -0.09 1.50"}}}}, "charges_with_no_value": {"0": "In r²SCAN an electron lies in the film, away from the guest, in most or all of the cells."}, "run_times": ["the guest's starting places, by geometry alone, 2 runs: 6 to 8 s each on 4 vCPUs (AMD EPYC 9755).", "relaxations with a learned potential, and not DFT, 8 runs (106 atoms): 6 to 22 s each on one shared H100.", "relaxations at each charge, in r²SCAN at the searches' cutoff, in our DFT code, 2 runs (106 atoms): 28 to 34 s each on one H100.", "single points in r²SCAN, then r²SCAN+rVV10, then PBEsol, with the search for lower states, in our DFT code, 4 runs (105 to 106 atoms): 49 to 61 s each on 8 vCPUs (AMD EPYC, AMD EPYC 9755).", "single points in HSE06, then DD-PBE0, with the search for lower states, in our DFT code, 2 runs (105 atoms): 14 to 19 s each on one H200.", "relaxations at each charge, in r²SCAN at the searches' cutoff, in our DFT code: 2 s on 4 vCPUs (AMD EPYC 9755).", "single points in HSE06, then DD-PBE0, with the search for lower states, in our DFT code, 2 runs (106 atoms): 14 to 16 s each on one H100.", "relaxations of the film with the guest taken out, in r²SCAN at the searches' cutoff, in our DFT code, 2 runs (105 atoms): 32 to 76 s each on 4 vCPUs (AMD EPYC 9755).", "single points in r²SCAN, with the search for lower states, in our DFT code (105 atoms): 36 s on 8 vCPUs (AMD EPYC 9755).", "the free atom in r²SCAN, in our DFT code (1 atoms): 24 s on 8 vCPUs (AMD EPYC).", "the free atom in r²SCAN+rVV10, in our DFT code (1 atoms): 31 s on 8 vCPUs (AMD EPYC).", "the free atom in PBEsol, in our DFT code (1 atoms): 10 s on 8 vCPUs (AMD EPYC).", "the free atom in HSE06, in our DFT code (1 atoms): 27 s on 8 vCPUs (AMD EPYC).", "the free atom in DD-PBE0, in our DFT code (1 atoms): 80 s on 8 vCPUs (Intel Xeon).", "the guest's own crystal, relaxed in r²SCAN, in our DFT code (1 atoms): 12 s on 8 vCPUs (AMD EPYC).", "the guest's own crystal, relaxed in r²SCAN+rVV10, in our DFT code (1 atoms): 15 s on 8 vCPUs (AMD EPYC).", "the guest's own crystal, relaxed in PBEsol, in our DFT code (1 atoms): 9 s on 8 vCPUs (AMD EPYC)."]}